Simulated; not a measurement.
{"formula": "Sc3Ir3Ge2Si", "space_group": "P-62m", "property": "relaxed structure and formation energy", "method": {"name": "r²SCAN", "program": "our DFT code", "known_error": "On alloys and other crystals with few anions or none in our tests, it missed measured formation enthalpies by 0.05 eV per atom and volumes by 1.5% on average. Its competing phases and elements may have used one too. Put on one zero, their energies agreed within 0.13 meV per atom in nine of ten, but about one magnetic run in fifty ended in another state."}, "notes": ["A learned potential took the relaxation's first steps, and DFT finished it. No distortion of lower symmetry was looked for, except any that an order of spins or orbitals brings, so the crystal may be unstable against one.", "The values with spin–orbit coupling rest on a further run, with no atom moved. All the others leave it out. In our tests on six compounds, our DFT code and VASP differed by 0.01 eV per atom on average in the coupling's effect on the formation energy.", "The hull is built from a list of measured and predicted phases of these elements, in the same method. Most of those were relaxed by a learned potential and then loosely by DFT, which in a few left the potential's cell as it was.", "In our tests the cohesive energies of 22 transition metals missed by 0.4 eV per atom on average, and a compound carries its elements' errors in proportion.", "The states at the Fermi level are averaged over about 0.1 eV.", "The formation energy is relative to hcp Sc (ferromagnetic in r²SCAN, unlike the real metal; the moments lower that metal by about 40 meV per Sc atom), fcc Ir, diamond Ge and diamond Si.", "Our list of phases has no other structure of this formula, so none was compared."], "structure": {"cell": {"a": 6.645, "c": 3.779}, "sites": [["Sc", "3f", 0.414, 0, 0], ["Ir", "3g", 0.7589, 0, 0.5], ["Ge", "2d", "1/3", "2/3", 0.5], ["Si", "1a", 0, 0, 0]], "relaxed_in": "r²SCAN", "before_relaxation": {"source": "a guess, made by putting other elements into another crystal's structure, and relaxing or resizing it with learned potentials", "space_group": "P-62m", "cell": {"a": 6.71, "c": 3.722}, "sites": [["Sc", "3f", 0.408, 0, 0], ["Ir", "3g", 0.7597, 0, 0.5], ["Ge", "2d", "1/3", "2/3", 0.5], ["Si", "1a", 0, 0, 0]]}}, "values": {"formation_energy_eV_per_atom": -1.126, "energy_above_hull_meV_per_atom": 0, "cohesive_energy_eV_per_atom": 6.22, "band_gap_eV": 0.0, "states_at_fermi_level_per_eV_per_atom": 0.25, "unenhanced_sommerfeld_coefficient_mJ_per_K2_per_mol_of_atoms": 0.59, "density_g_per_cm3": 10.17, "volume_Å3_per_atom": 16.06, "magnetic_order": "none", "formation_energy_with_spin_orbit_eV_per_atom": -1.115, "band_gap_with_spin_orbit_eV": 0.0, "states_at_fermi_level_with_spin_orbit_per_eV_per_atom": 0.26, "dimensions_of_bonding": 3, "is_polar": false, "nearest_neighbours_Å": {"Ir–Si": 2.48, "Ir–Ge": 2.58, "Sc–Si": 2.75}, "neighbours": {"Sc": "1 Si at 2.75 Å, 4 Ge at 2.75 Å, 6 Ir (2 at 2.97 and 4 at 3.05 Å) and 4 Sc at 3.47 Å", "Ir": "2 Si at 2.48 Å, 2 Ge at 2.58 Å, 2 Ir at 2.77 Å and 6 Sc (2 at 2.97 and 4 at 3.05 Å)", "Ge": "3 Ir at 2.58 Å and 6 Sc at 2.75 Å", "Si": "6 Ir at 2.48 Å and 3 Sc at 2.75 Å"}, "shortest_distances_of_other_pairs_Å": {"Ge–Ge": 3.78, "Si–Si": 3.78}, "lowest_mixture_of_other_formulas": [{"formula": "ScIrGe", "space_group": "Pnma", "share_of_atoms": 0.667, "formation_energy_eV_per_atom": -1.035, "structure_is_from": "the Materials Project"}, {"formula": "ScIrSi", "space_group": "Pnma", "share_of_atoms": 0.333, "formation_energy_eV_per_atom": -1.234, "structure_is_from": "the Materials Project"}], "energy_above_that_mixture_meV_per_atom": -25}, "notes_on_the_results": {"notes": ["The relaxed crystal is itself among the listed phases, one built by analogy with a form of Sc₃Ru₃Ge₂Si.", "No lower state came from starting with parallel spins.", "Its electrons could fill whole bands, but these overlap the next by at least 1.87 eV."]}, "run_times": {"relaxation_and_ground_state": ["The learned potential PET-MAD, first guess at the structure, which DFT may not use (9 atoms): 10 s on 4 vCPUs (AMD EPYC).", "Our DFT code, r²SCAN single point, 5 runs (9 atoms): from 15 s (270 k-points, light settings) to 31 s (832 k-points) on 4 vCPUs (AMD EPYC), summing to 1.9 min.", "Our DFT code, r²SCAN relaxation (9 atoms, 360 k-points, 6 steps): 25 s on 4 vCPUs (AMD EPYC).", "Our DFT code, r²SCAN relaxation (9 atoms, 832 k-points, 3 steps): 12 s on 16 vCPUs (AMD EPYC).", "Our DFT code, r²SCAN single point with band energies (9 atoms, 396 k-points, bands at 144 k-points): 32 s on 4 vCPUs (AMD EPYC).", "Our DFT code, r²SCAN single point with density of states (9 atoms, 200 k-points, 1,600-point k-mesh for the density of states): 23 s on 4 vCPUs (AMD EPYC).", "Our DFT code, r²SCAN+SOC single point with density of states (9 atoms, 200 k-points, 1,600-point k-mesh for the density of states): 29 s on 16 vCPUs (AMD EPYC).", "Together these used 24 vCPU-minutes."]}}